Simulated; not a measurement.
{"property": "adsorption energy", "adsorbate": "C2H4", "adsorbate_name": "ethylene", "adsorbate_formula": "C2H4", "surface": "bare Mo(110)", "series": ["Adsorption of the C2 hydrocarbons on bare Mo(110), changing the order of the C–C bond", "Adsorption of C2H4 on the close-packed faces of bare metals, changing the metal", "Adsorption of C2H4 on the metals, nitrides and oxides that meet in selective deposition, changing the surface"], "definition": "The energy of the slab with one adsorbate, less those of the relaxed clean slab and the free adsorbate, so that a negative one means binding. It has no zero-point, thermal or spin–orbit term.", "method": "Plane-wave PAW DFT, with a dipole correction and Gaussian smearing of 0.2 eV, extrapolated to none. r²SCAN+rVV10 relaxed the slabs at a cutoff of 570 eV with a Γ-centred 3×3 mesh. rev-vdW-DF2, vdW-DF2 and RPBE each relaxed the lowest structure and its references again, with no search of its own (so a looser form may be lower in it) and with the slab scaled to its own lattice, at 510 eV (570 for vdW-DF2). The free adsorbate is in a box, at Γ with 0.01 eV of smearing. The DFT code's cutoffs are the middle of a smooth edge, and its single points have its search for lower electronic states. The slab's runs have no spin.", "slab": "The slab was cut from the bulk crystal, with 4 atomic layers. The lowest 2 are held at the bulk's places. Its cell has 64 Mo, and one adsorbate on one side, which is 0.89 per nm².", "search": "The learned potential PET-MAD with D3 and another learned potential proposed poses from 208 starts and 48 further moves. DFT took a few steps in 10 trials, and went on to relax 5. The search was for the whole molecule, and didn't look for its reactions, whose products may lie much lower. Starts were put in contact, so a barrier may lie between the gas and a structure here.", "known_errors": "Against 16 measured energies of NH₃ and small organic molecules on Cu, Ag, Au and Pt, r²SCAN+rVV10 failed our check. It missed them by 0.22 eV on average (31% of their mean), always binding too strongly, and changes between like cases by 0.22 eV (42%). The other methods' errors in the energies were 11% in rev-vdW-DF2, 34% in vdW-DF2 and 55% in RPBE (4 cases). Against the RPA on its own structures, on Cu, Ru, Mo and TiN, r²SCAN+rVV10 bound molecules more strongly by 0.42 eV on average (44%, in 38 cases), and atoms and radicals by 0.45 eV (12%, in 17). rev-vdW-DF2 did so by 21% and 13%. In 70 random cases, two searches that were at least as thorough as this one differed by over 0.05 eV in five (by up to 1.2 eV, or about 50%), and in a sixth only one of them found a minimum with the molecule whole. So a lower structure is missed in a few per cent or more. In 25 cases, 1.3 to 2 times the area moved the energy by 0.02 eV on average (1%), and 0.19 at most. On ten metallic faces two more held layers moved CO's and O's energies by 0.06 eV on average (2%), and by 0.13 at most.", "adsorption_energy_eV": {"r²SCAN+rVV10": -2.04, "rev-vdW-DF2": -1.8, "vdW-DF2": -0.73, "RPBE": -0.97}, "agreement": "The 4 functionals agree on the sign. They span 1.31 eV, or 64% of r²SCAN+rVV10's value.", "lower_product_from_another_start": {"about": "So in r²SCAN+rVV10 the whole adsorbate is at best metastable. The barrier to this wasn't calculated and may be high, and other products may lie lower.", "binding": "It is split into C2H2 (bonded to the surface's Mo) and 2 × H (bonded to the surface's Mo). Within the adsorbate 2 C–H bonds opened.", "energy_from_the_same_zero_eV": {"r²SCAN+rVV10": -3.36, "rev-vdW-DF2": -3.0, "vdW-DF2": -1.64, "RPBE": -2.07}}, "log10_of_the_desorption_rate_per_s": {"about": "Only an estimate, which takes the binding energy for the barrier. Its prefactor of 1e15 per second is assumed, and could be off by two or three powers of ten. Each 0.1 eV of error in the energy is about another, and r²SCAN+rVV10 mostly binds too strongly, so the true rate is probably higher, and may lie outside the range. A reaction may come first.", "150 °C": {"r²SCAN+rVV10": -9, "range_over_the_functionals": [-9, 6]}, "300 °C": {"r²SCAN+rVV10": -3, "range_over_the_functionals": [-3, 9]}}, "in_r²SCAN+rVV10": {"geometry": {"about": "A bond here is a distance within 0.4 Å of the sum of two covalent radii, or 0.3 Å with H.", "binding": "1 of its C is bonded to 2 Mo of the surface; 1 of its C is bonded to 3 Mo of the surface; 1 of its H is bonded to 1 Mo of the surface.", "bonds_to_the_surface": {"adsorbate C (which had bonds to 1 C and 2 H) to surface Mo": {"ang": [2.18, 2.37, 2.41, 2.46, 2.47], "bond_index_ICOBI": [0.52, 0.27, 0.24, 0.3, 0.23]}, "adsorbate H (which had bonds to 1 C) to surface Mo": {"ang": [2.04], "bond_index_ICOBI": [0.08]}}, "height_of_its_lowest_C_over_the_outermost_Mo_ang": 1.77, "its_most_changed_bonds_free_and_adsorbed_ang": {"C–C": [[1.325, 1.503]], "C–H": [[1.083, 1.143], [1.084, 1.124], [1.084, 1.097], [1.083, 1.091]]}, "largest_move_in_the_slab_but_for_H_ang": {"Mo": 0.12}, "shortest_distance_to_its_periodic_images_ang": 8.4}, "parts_of_the_energy_eV": {"straining_the_slab": 0.14, "straining_the_adsorbate": 2.24, "joining_the_two_in_those_shapes": -4.42}, "rVV10's_term_within_the_whole_eV": -0.31, "bader_charges_e": {"net_on_the_adsorbate's_atoms": -0.83, "at_its_closest_bonds_before_and_after": {"adsorbate C (which had bonds to 1 C and 2 H)": [-0.03, -0.39], "adsorbate H (which had bonds to 1 C)": [0.02, -0.04], "surface Mo": [-0.07, 0.32]}}, "dipole_of_the_free_adsorbate_debye": 0.0, "work_function_clean_and_covered_eV": [4.74, 4.35], "d_band_centre_of_the_clean_site_from_the_fermi_level_eV": {"Mo": -0.22}, "vibrations": {"about": "Harmonic and unscaled. The slab is fixed. Modes against the surface are rough, and those under 100 cm⁻¹ aren't listed.", "free_per_cm": [3224, 3194, 3133, 3119, 1683, 1470, 1380, 1245, 1078, 973, 967, 831], "adsorbed_per_cm": [3071, 3005, 2684, 2463, 1417, 1386, 1128, 1090, 1036, 939, 869, 635, 535, 461, 368, 275, 217, 183], "change_of_zero_point_energy_on_adsorption_eV": -0.03}, "other_relaxed_structures": [{"binding": "2 of its C are each bonded to 2 Mo of the surface; 2 of its H are each bonded to 1 Mo of the surface.", "closest_bonds": ["adsorbate C (which had bonds to 1 C and 2 H) to surface Mo, 2.26 Å", "adsorbate C (which had bonds to 1 C and 2 H) to surface Mo, 2.26 Å"], "energy_from_the_same_zero_eV": -1.93}], "structure": {"about": "In Å, from the slab's nearest atom, with z along the outward normal.", "cell_ang": [[10.891, 0.0, 0.0], [-3.63, 10.268, 0.0], [0.0, 0.0, 28.0]], "adsorbate": ["C -0.67 -2.33 1.95", "C -1.24 -0.95 1.79", "H 0.43 -2.31 2.17", "H -1.13 -2.98 2.70", "H -0.41 -0.18 1.99", "H -2.03 -0.66 2.49"], "nearest_atoms_of_the_slab": ["Mo 0.00 0.00 0.00", "Mo 0.92 -2.67 0.09", "Mo -1.78 -2.56 0.08", "Mo -2.74 -0.05 0.06", "Mo -0.94 2.55 0.00", "Mo -0.91 -5.20 -0.01", "Mo 2.70 -0.05 0.02", "Mo 1.80 -5.17 0.01", "Mo 3.62 -2.60 0.02", "Mo -0.91 -1.32 -2.12"]}}, "as_the_other_functionals_relaxed_it": {"rev-vdW-DF2": {"lattice_longer_by_percent": 0.1, "bond_from_its_C_to_Mo_ang": 2.19}, "vdW-DF2": {"lattice_longer_by_percent": 2.7, "binding": "1 of its C is bonded to 2 Mo of the surface; 1 of its C is bonded to 3 Mo of the surface.", "bond_from_its_C_to_Mo_ang": 2.25}, "RPBE": {"lattice_longer_by_percent": 1.0, "bond_from_its_C_to_Mo_ang": 2.2}}, "orbital_levels_from_the_vacuum_eV": {"about": "An empty level within 1.2 eV of the vacuum is left out.", "r²SCAN+rVV10": {"free_adsorbate": {"highest_filled": -6.95}}}, "runs_below": "They are those on the slab with its adsorbate, and any that ran out of memory. The references' had like inputs, and are left out with their warnings. The first steps were stopped after six on purpose, which the DFT code can call a failure.", "run_times": ["relaxations with a learned potential, and not DFT (70 atoms): 8 s on one shared H100.", "search for poses with the learned potential PET-MAD-S 1.6.0 and D3 (70 atoms): 700 s on 16 vCPUs (AMD EPYC).", "r²SCAN+rVV10 first steps from several poses in the DFT code, 4 runs (70 atoms): 486 to 1,933 s each on 8 vCPUs (AMD EPYC).", "r²SCAN+rVV10 relaxation, 3 runs (70 atoms): 515 to 887 s each on 8 vCPUs (AMD EPYC).", "r²SCAN+rVV10 forces at displaced structures, for vibrations, in the DFT code (70 atoms): 7,547 s on 8 vCPUs (AMD EPYC).", "run in the DFT code that needed more memory, 2 runs: 310 to 675 s each on 8 vCPUs (AMD EPYC).", "r²SCAN+rVV10 single point (70 atoms): 466 s on 16 vCPUs (AMD EPYC).", "r²SCAN+rVV10 single point, 2 runs (70 atoms): 443 to 569 s each on 8 vCPUs (AMD EPYC).", "rev-vdW-DF2 relaxation, 2 runs (70 atoms): 178 to 239 s each on 8 vCPUs (AMD EPYC).", "rev-vdW-DF2 single point, 2 runs (70 atoms): 125 to 126 s each on 8 vCPUs (AMD EPYC).", "vdW-DF2 relaxation, 2 runs (70 atoms): 234 to 273 s each on 8 vCPUs (AMD EPYC).", "vdW-DF2 single point, 2 runs (70 atoms): 71 to 100 s each on 16 vCPUs (AMD EPYC).", "RPBE relaxation, 2 runs (70 atoms): 158 to 208 s each on 8 vCPUs (AMD EPYC).", "RPBE single point, 2 runs (70 atoms): 71 to 82 s each on 8 vCPUs (AMD EPYC)."]}